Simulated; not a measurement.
{"formula": "Rb3NaAu2Sb2", "space_group": "Pm", "property": "Bader charges", "method": {"name": "r²SCAN+rVV10, with Bader's analysis of the density", "program": "our DFT code", "known_error": "In our tests on over 100 crystals, our DFT code's and VASP's mean charges of an element differed by 0.01 e in the median, and by about 0.3 e at most, in perchlorates, where our DFT code's match a calculation with all the electrons."}, "notes": ["Sites are numbered by element in the order of the structure's list, and are given only where an element's atoms differ by 0.05 e or more.", "A Bader charge is not an oxidation state: in a salt it's usually smaller, and in an alloy it also counts how the atoms share the space.", "Our own script averages the atoms' charges, and gives any maximum of the density on a bond between two like atoms of a non-metal or metalloid to those atoms.", "The values leave out spin–orbit coupling.", "The remaining notes are on the crystal's structure and ground state.", "Without spin–orbit coupling, a narrow gap in r²SCAN+rVV10 of a compound of Sb, Te, Hg or Tl can be too wide as well as too narrow."], "structure": {"cell": {"a": 6.261, "b": 6.495, "c": 6.967, "beta": 107.13}, "sites": [["Rb", "1a", 0, 0, 0], ["Rb", "1a", 0.3713, 0, 0.6853], ["Rb", "1b", 0.0696, 0.5, 0.3126], ["Na", "1b", 0.7129, 0.5, 0.6291], ["Au", "2c", 0.5314, 0.2508, 0.1733], ["Sb", "1a", 0.7909, 0, 0.4424], ["Sb", "1b", 0.3089, 0.5, 0.8789]], "relaxed_in": "r²SCAN+rVV10", "starting_structure": "a calculated one from the Open Quantum Materials Database"}, "values": {"mean_charges_e": {"Rb": 0.73, "Na": 0.82, "Au": -0.7, "Sb": -0.81}, "charges_of_unlike_sites_e": {"Sb1": -0.78, "Sb2": -0.84}, "mean_basin_volumes_Å3": {"Rb": 29.4, "Na": 13.0, "Au": 35.0, "Sb": 49.7}}, "ground_state": {"method": "r²SCAN+rVV10", "program": "our DFT code", "energy_above_hull_meV_per_atom": 27, "magnetic_order": "none"}, "run_times": {"this_property": ["Our DFT code, r²SCAN+rVV10 single point with Bader charges (8 atoms, 150 k-points): 60 s on 4 vCPUs (Intel Xeon)."]}}